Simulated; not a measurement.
{"formula": "Ag2CdTiS4", "space_group": "I-42m", "property": "refractive index and optical absorption", "method": {"name": "r²SCAN by independent particles, moved to HSE06's gap, without excitons, local fields, phonons or spin–orbit coupling", "program": "dft", "known_error": "In our tests on 54 crystals with direct gaps over 1.2 eV, it missed the refractive index measured below the gap by 3% on average, while Abbe numbers were about a quarter too high, and absorption near the edge was often only half the measured."}, "notes": ["The onsets share the error of HSE06's gap. In our tests on nine compounds of Cu with an early transition metal, HSE06 was usually too wide, by 0.3 eV on average, and in two such oxides of Ag it was within 0.25.", "Coordinates of k are in the reciprocal axes of the conventional cell.", "The remaining notes are on the crystal's structure and ground state.", "r²SCAN puts Cu's and Ag's filled d levels too high, so such a compound's gap is typically 0.6 to 1.1 eV too narrow, and can close."], "structure": {"cell": {"a": 5.69, "c": 11.516}, "sites": [["Ag", "4d", 0, 0.5, 0.25], ["Cd", "2a", 0, 0, 0], ["Ti", "2b", 0, 0, 0.5], ["S", "8i", 0.2296, 0.2296, 0.3837]], "relaxed_in": "r²SCAN", "starting_structure": "a calculated one from the Alexandria database"}, "values": {"refractive_index_at_long_wavelengths": 2.58, "electronic_permittivity": 6.65, "refractive_index_at_589_nm": 2.9, "refractive_index_at_589_nm_by_polarisation": {"across c": 2.85, "along c": 2.98}, "birefringence_at_long_wavelengths": 0.085, "birefringence_at_589_nm": 0.133, "abbe_number": null, "onset_of_direct_absorption_at_1_per_μm_eV": 2.46, "onset_above_band_gap_eV": 0.68, "onset_of_direct_absorption_at_10_per_μm_eV": 2.79, "direct_absorption_at_589_nm_per_μm": 0, "efficiency_of_an_ideal_solar_cell_0.5_μm_thick_by_direct_absorption_percent": 10.0}, "ground_state": {"method": "r²SCAN", "program": "dft", "energy_above_hull_meV_per_atom": 27, "magnetic_order": "none"}, "notes_on_the_results": {"notes": ["Every transition is moved up by 0.78 eV, which makes the least direct gap 2.27 eV, as in HSE06. The band gap in HSE06 is 1.78 eV, and without phonons nothing is absorbed between the two.", "The transition across r²SCAN's least direct gap, at the zone-boundary point k = (0, 0, 1), is weak: its Kane energy 2|p|²/m is 0.07 eV, as a mean over polarisations (0.11 across c and 0.00 along c). That is summed over the 2 transitions within about 0.03 eV of the lowest. The first transition at that point whose mean Kane energy is 1 eV or more lies 1.23 eV higher.", "Some polarisation reaches 1 per μm at 2.40 eV, and at 2.56 eV all of them do, a spread of 0.15 eV. By axis, it is first reached at 2.40 eV across c and 2.56 eV along c.", "Up to 9 eV, the mean ε₂, smoothed by 0.1 eV, has peaks of 9.6 at 3.7 eV, 4.8 at 5.4 eV and 5.7 at 7.3 eV.", "The mean index rises by 0.4371 from 656 to 486 nm, for an Abbe number of 4.3, which doesn't count, since the crystal absorbs at or near those wavelengths.", "Sunlight (AM1.5G) offers 20.3 mA/cm² above the band gap of 1.78 eV, of which a film 500 nm thick on a mirror, with no reflection at its front, absorbs 7.5 by direct transitions. With only the radiative loss of a perfect absorber with that gap, a film's efficiency would be 10.0%. With so indirect a gap a real film also absorbs with a phonon's help, as silicon does, and could be far more efficient."]}, "run_times": {"this_property": ["HSE06 single point with band energies (8 atoms, 75 k-points, bands at 4 k-points): 22 s on 16 vCPUs (Intel Xeon).", "r²SCAN single point with independent-particle optics (8 atoms, 5×5×5 k-mesh, 88 bands, k·p interpolation between the k-points): 50 s on 4 vCPUs (Intel Xeon).", "r²SCAN single point with independent-particle optics (8 atoms, 5×5×5 k-mesh, 1 k-point for the optics, 18 empty bands): 17 s on 4 vCPUs (Intel Xeon).", "Together these used 10 vCPU-minutes."]}}